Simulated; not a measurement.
{"formula": "NdPuN2I", "space_group": "P2_1/m", "property": "electric field gradients and quadrupole couplings", "method": {"name": "r²SCAN", "program": "our DFT code", "known_error": "In our tests on 74 crystals, none a known magnet or with a U, 83 quadrupole couplings lay typically 10% from the measured ones, but small ones can be far off, and in four salts with nearly degenerate d orbitals Fe's Mössbauer splittings were mostly 1.6 to 3 times too large."}, "notes": ["The gradients are for atoms at rest. Vzz is the tensor's principal value of largest size. A coupling is the size of eQVzz/h, for the isotope's tabulated quadrupole moment Q (Stone, IAEA, INDC(NDS)-0833, 2021). A site's number counts its element's sites in the structure's order.", "Spin–orbit coupling is left out, which can move the gradients at and beside Pu and I. In our tests it moved some heavy elements' by next to nothing, and Bi's in Bi₂Se₃ by over half.", "Any hyperfine field from the 4f moments of Nd is left out.", "The remaining notes are on the crystal's structure and ground state.", "Nd is calculated as trivalent, with its 4f electrons held in the core, so their moment and levels are left out. Its PAW file is pslibrary's, regenerated with an added f projector that was set by agreement with VASP.", "A partly filled 5f shell has several states in r²SCAN, and a calculation can end in one that is up to 0.1 eV per atom above the lowest, with another gap and another ranking of the magnetic orders.", "r²SCAN puts the filled 5f levels of plutonium too high and the empty ones too low, so the real gap may be much wider than r²SCAN's, as it was by 1.5 to 2 eV in our tests of three dioxides.", "With spin–orbit coupling a gap in r²SCAN is usually too narrow, so it needn't be nearer the real one than the gap without.", "The ground state's values with spin–orbit coupling are our DFT code's without it, plus the changes that VASP finds in r²SCAN, since our DFT code can't add it with our PAW files that hold 4f electrons in the core.", "r²SCAN can choose the wrong magnetic order, or give one to a crystal that really has none."], "caution": "Some of these results are doubtful; see the notes after them.", "structure": {"cell": {"a": 7.382, "b": 4.208, "c": 8.015, "beta": 106.46}, "sites": [["Nd", "2e", 0.1518, 0.25, 0.417], ["Pu", "2e", 0.1376, 0.25, 0.9108], ["N", "2e", 0.9759, 0.25, 0.1045], ["N", "2e", 0.9969, 0.25, 0.6389], ["I", "2e", 0.5363, 0.25, 0.2582]], "relaxed_in": "r²SCAN", "starting_structure": "a calculated one from the Alexandria database"}, "values": {"sites": {"Nd": {"Vzz_1e21_V_per_m2": null}, "Pu": {"Vzz_1e21_V_per_m2": null}, "N1": {"Vzz_1e21_V_per_m2": 1.82, "asymmetry": 0.09, "isotope": "14N", "quadrupole_coupling_size_MHz": 0.899, "highest_NQR_line_MHz": 0.696}, "N2": {"Vzz_1e21_V_per_m2": -2.05, "asymmetry": 0.84, "isotope": "14N", "quadrupole_coupling_size_MHz": 1.02, "highest_NQR_line_MHz": 0.975}, "I": {"Vzz_1e21_V_per_m2": -8.47, "asymmetry": 0.35, "Vzz_axis": "along b", "isotope": "127I", "quadrupole_coupling_size_MHz": 141, "highest_NQR_line_MHz": 41.3}}}, "ground_state": {"method": "r²SCAN", "program": "our DFT code", "energy_above_hull_meV_per_atom": 0, "magnetic_order_without_4f_moments": "antiferromagnetic", "kind_of_order_is_decided_in_this_method": false}, "notes_on_the_results": {"notes": ["In 10²¹ V/m², Vzz comes out as +15.2 (asymmetry 0.30) at Nd. That isn't given as a value, since the 4f electrons are frozen as a round shell, which leaves out their own gradient.", "In 10²¹ V/m², Vzz comes out as +57.2 (asymmetry 0.21) at Pu. That isn't given as a value, since the f shell may be partly filled, and this calculation can't be relied on for which of its orbitals are filled.", "By Löwdin's projections, I's p orbital along the axis of Vzz holds 1.82 electrons, and the two across it 1.75 each on average. These counts move charge from anions to cations, so they compare only between sites with like neighbours, and to about 0.03 electron. In our tests an imbalance of under 0.2 electron followed the gradient poorly.", "The gradients are those of the magnetic state, whose order, uneven filling of the orbitals or slight distortion can give a site a gradient or an asymmetry that the structure's symmetry forbids. Where it makes a site's atoms differ, the largest is given. Vzz runs from −8.47 to −7.38 at I, from +1.51 to +1.82 at N1 and from −2.05 to +2.03 at N2. An NQR line leaves out the hyperfine field of that order, which would split it.", "Where the asymmetry is near 1, Vzz's sign and axis say little.", "The remaining notes are on the crystal's structure and ground state.", "The ground state's moments on plutonium are the spins alone, without the orbital moments that spin–orbit coupling brings. The real moments on plutonium, and their order, may be quite different, or they may vanish.", "In its magnetic order, a distortion strains the crystal by up to 0.3% and shifts atoms by up to 0.03 Å, which is averaged out in the structure that is given.", "The ground state's band edges weren't searched for again with spin–orbit coupling, so its gap with that may be too wide."]}, "run_times": {"this_property": ["Our DFT code, r²SCAN single point with electric field gradients (40 atoms, 60 k-points, spin-polarised): 14 min on 16 vCPUs (Intel Xeon).", "Our DFT code, r²SCAN single point (40 atoms, 60 k-points, spin-polarised): 13 min on 16 vCPUs (Intel Xeon).", "Together these used 7.1 vCPU-hours."]}}